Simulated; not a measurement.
{"formula": "YSb3S6", "space_group": "P2_1/m", "property": "electronic permittivity and Born charges", "method": {"name": "HSE06 perturbation theory, with the ions held, on the structure from r²SCAN+rVV10", "program": "dft", "known_error": "In our tests of HSE06 on 19 crystals without moments, the electronic permittivity was typically 2% from the measured one, and at worst 35% too low."}, "notes": ["The structure's stability wasn't tested in HSE06.", "The values leave out spin–orbit coupling.", "The remaining notes are on the crystal's structure and ground state.", "Without spin–orbit coupling, a narrow gap in r²SCAN+rVV10 of a compound of Sb, Te, Hg or Tl can be too wide as well as too narrow."], "caution": "Some of these results are doubtful; see the notes after them.", "values": {"electronic_permittivity": null, "refractive_index": null, "principal_refractive_indices": null, "birefringence": null, "reflectance_below_the_gap": null, "electronic_polarisability_Å3_per_formula_unit": null, "electronic_permittivity_tensor": null, "born_charges_e": null}, "structure": {"cell": {"a": 11.206, "b": 3.812, "c": 11.558, "beta": 98.69}, "sites": [["Y", "2e", 0.1843, 0.25, 0.0234], ["Sb", "2e", 0.3364, 0.25, 0.4092], ["Sb", "2e", 0.5785, 0.25, 0.1653], ["Sb", "2e", 0.9799, 0.25, 0.7054], ["S", "2e", 0.1178, 0.25, 0.4405], ["S", "2e", 0.2724, 0.25, 0.7925], ["S", "2e", 0.6259, 0.25, 0.4471], ["S", "2e", 0.6236, 0.25, 0.9643], ["S", "2e", 0.793, 0.25, 0.7915], ["S", "2e", 0.9573, 0.25, 0.1101]], "relaxed_in": "r²SCAN+rVV10", "starting_structure": "a calculated one from the Alexandria database"}, "ground_state": {"method": "r²SCAN+rVV10", "program": "dft", "energy_above_hull_meV_per_atom": 4, "magnetic_order": "none"}, "notes_on_the_results": {"notes": ["Those differ slightly, which adds to the error of any difference between the runs, and can by itself fail a check.", "The numbers that follow are only as calculated, and are too unsure to count as results. The response to a field didn't converge with the k-points of our usual mesh, and no finer one was run.", "Electronic permittivity ε∞, with the ions held: 9.17 along b, and from 6.73 to 8.77 in the plane of a and c, with a mean of 8.23. Well below the gap and above the vibrations, the mean gives a refractive index of 2.868, and the birefringence is 0.434.", "Born charges in e, as means over directions, with their range over an element's sites: Y +3.93, Sb +3.41 to +4.45, S −3.32 to −2.13.", "Where the gap without exact exchange is narrow or closed, as it is here, HSE06's electronic permittivity can be far off."]}, "run_times": {"this_property": ["HSE06 single point (20 atoms, 20 k-points): 12 s on 16 vCPUs (AMD EPYC 9R45).", "HSE06 DFPT permittivity and Born charges with their ground state (20 atoms, 20 k-points): 34 min on 32 vCPUs (AMD EPYC).", "r²SCAN DFPT permittivity and Born charges with their ground state (20 atoms, 20 k-points): 2.3 min on 16 vCPUs (AMD EPYC).", "r²SCAN DFPT permittivity and Born charges with their ground state (20 atoms, 48 k-points, further k-points of its own for the field's response): 88 s on 16 vCPUs (AMD EPYC).", "Together these used 19 vCPU-hours."]}}